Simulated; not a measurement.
{"material": "amorphous SiO₂/largely crystalline HfO₂ with an oxide layer of 75% P and 25% Ti", "family": "dipole layers between amorphous silica and largely crystalline hafnia", "design": {"dopant": "P", "codopant": "Ti", "share": 25}, "added_cations_1e14_per_cm2": {"P": 5.44, "Ti": 1.81}, "method": "Learned potentials made this structure. NEP89 quenched the two films, and PET-MAD relaxed them, and then, with every mass set to 25 u, melted the middle of the stack at 5000 K, held it at 3200 K for 4.5 ps, cooled it to 1400 K in 9 ps and then to 100 K, and relaxed it. r²SCAN at 500 eV (PAW, Γ point, dipole correction) then relaxed it for up to 12 steps, towards 0.12 eV/Å. Atoms tagged 0 stayed where the potentials put them, and those tagged 2 moved as one body. The undoped stacks' and crystalline oxides' values were calculated beforehand in the DFT code, with the same PAW files. A threshold shift is the vacuum step of a blank, which is the same stack with a layer of HfO₂, less this stack's. Each film's order is measured by the strongest Bragg peak of its outermost 12 cations, which is 1 in a perfect crystal. With only that many atoms, even a glass has a sizeable peak by chance. They are mostly atoms that are held during the melt, so either film can be less ordered nearer the layer. A cell counts only if a chain of bonds to oxygen joins the silica to the hafnia. By our own rule, a bond is within 1.25 times the sum of two covalent radii, or 3.1 Å for Ag, Cd, Hg, Tl, Pb, Bi and Po. This test wasn't applied to the blank's cells, or to those of the check against measurements. In trials with P alone, no chain of bonds joined the silica to the hafnia in 3 of 16 cells. The shift of such a cell is that of two separate faces with the oxide between them, and not of a bonded gate stack.", "check_against_measurements": "This method missed its check: for six elements, differences between mean shifts were 0.32 V off, where 0.25 was allowed and predicting no change gives 0.44. That supports a large change's direction, and not its size. The other quantities are unchecked. No measured shift was compared for P. Measured with Ti alone, in other stacks: about +0.25 V for 1 nm of its oxide (Maeng et al., Applied Physics Letters 96, 082905, 2010).", "limits": "There is no silicon channel, gate metal or fixed charge, and the layer was put at the interface by hand. The potentials have no explicit long-range electrostatics. PET-MAD's energies favour large dipoles more than r²SCAN's do, so it probably exaggerates differences between layers. The slab's free faces can set its gap. The melt's height is fixed by an assumed volume for each oxide, which the added thickness mostly repeats.", "zero_of_the_shifts": "The blank only adds HfO₂ to HfO₂, which should shift nothing, yet its vacuum step lies 0.26 ± 0.05 V from that of the stack with no layer, for an unknown cause. So the zero of these shifts is unsure by about that much, and those from the blank were mostly more negative than the measured ones.", "threshold_shift_of_all_cells_V": {"mean": -0.419, "standard_error": 0.09, "cells": 112, "mean_from_the_stack_with_no_layer": -0.178}, "r2SCAN": {"vacuum_step_hafnia_less_silica_eV": -0.398, "slab_gap_eV": 2.833, "highest_filled_state_shares": {"O": 0.96, "Si": 0.0, "Hf": 0.04, "P": 0.0, "Ti": 0.0}, "lowest_empty_state_shares": {"O": 0.2, "Si": 0.01, "Hf": 0.0, "P": 0.01, "Ti": 0.79}, "threshold_shift_V": -0.578, "largest_force_left_eV_per_angstrom": 0.112, "dopants": {"P": {"effective_coordination_number": 3.89, "oxygen_bond_angstrom": 1.536, "share_of_its_oxygens_on_Si": 0.14, "share_of_its_oxygens_on_Hf": 0.59}, "Ti": {"effective_coordination_number": 3.83, "oxygen_bond_angstrom": 1.813, "share_of_its_oxygens_on_Si": 0.14, "share_of_its_oxygens_on_Hf": 0.29}}, "strongest_Bragg_peak_of_the_outermost": {"Hf": 1.0, "Si": 0.56}, "fewest_bonds_to_cut_to_part_the_films": 3, "Si_O_Si_bridges": 46, "oxygens_on_one_Si": 4, "O_O_bonds": 0}, "structure_from_the_learned_potentials": {"cell_angstrom": [10.5, 10.5, 30.0], "elements": "O O O O O O Si O Si Si Si O O O O O Si Si Si O O O O O O Si Si Si O O O Si O O O O Si O O O O Si O O O O Si Si O O Si Si O O Si O O O O O Si Si Si Si O O O Si O O O Si O O Hf O O Hf O Hf O O O Hf O Hf O O O O Hf O Hf Hf Hf Hf O O O O O O Hf O O O Hf O Hf O O O O Hf O O Hf Hf O O O Hf O O Hf O Hf O O O Hf Hf O O O Hf Hf O O O O Hf O O O O P O O O O O O O O P O P O O O P P O O O Ti P O Ti O", "tags": "101110011011010001010010011000100001011110010000100011110011111001010101211122122221221112212111211211222111121122221212211221122111221221112221111111111111111111111111111", "positions_angstrom": [[7.689, 2.35, 10.002], [5.072, 6.774, 6.416], [5.938, 4.228, 9.414], [7.785, 4.34, 11.477], [0.289, 8.452, 11.924], [7.881, 7.636, 6.079], [1.552, 8.604, 6.422], [6.939, 8.401, 10.938], [4.63, 5.211, 9.512], [4.148, 9.952, 6.254], [7.395, 9.936, 10.999], [5.268, 6.613, 10.015], [2.979, 3.093, 6.324], [4.135, 4.328, 13.394], [3.766, 5.393, 8.146], [9.77, 1.144, 8.511], [4.413, 2.364, 6.555], [4.448, 10.334, 11.598], [8.202, 1.289, 8.915], [3.676, 4.618, 10.698], [1.189, 4.68, 7.905], [5.832, 3.13, 6.247], [0.987, 0.571, 11.893], [2.469, 7.542, 7.286], [9.342, 5.638, 5.358], [0.727, 6.958, 11.477], [2.196, 1.247, 12.756], [9.357, 4.074, 5.805], [6.7, 7.83, 8.271], [0.802, 9.751, 7.285], [0.99, 6.661, 9.89], [0.252, 5.694, 8.766], [4.373, 0.968, 5.707], [9.897, 6.681, 7.766], [2.63, 5.498, 5.823], [8.018, 6.391, 10.002], [3.447, 0.871, 8.708], [10.306, 3.024, 14.906], [0.399, 9.801, 9.8], [5.461, 2.944, 11.596], [9.965, 5.988, 11.907], [7.42, 2.819, 6.527], [1.883, 1.278, 8.525], [6.504, 5.209, 13.998], [0.444, 3.66, 5.717], [4.423, 2.023, 8.143], [1.805, 4.212, 6.448], [0.62, 0.262, 8.524], [6.06, 0.086, 11.712], [3.784, 10.035, 7.847], [9.432, 7.019, 6.226], [6.34, 7.835, 6.693], [3.633, 0.49, 12.828], [9.842, 4.688, 9.68], [6.722, 7.302, 9.786], [3.852, 0.496, 10.238], [8.34, 2.939, 5.119], [7.462, 1.465, 7.46], [3.944, 8.775, 11.742], [2.656, 2.681, 12.112], [3.983, 3.591, 11.921], [8.896, 5.33, 10.834], [3.476, 7.619, 12.748], [3.541, 6.37, 6.871], [8.438, 3.956, 7.203], [7.598, 10.393, 9.465], [2.795, 9.296, 5.549], [6.7, 3.453, 10.637], [5.598, 9.187, 6.129], [8.878, 10.224, 11.661], [0.24, 7.899, 5.682], [10.473, 9.923, 11.352], [7.765, 3.118, 22.863], [9.262, 6.622, 19.229], [2.261, 6.816, 20.654], [10.356, 4.01, 17.414], [7.764, 10.119, 22.864], [3.926, 1.364, 23.36], [3.657, 3.614, 19.129], [1.261, 6.613, 24.455], [7.808, 1.366, 24.82], [10.293, 6.615, 23.062], [10.292, 3.115, 23.064], [4.632, 2.886, 17.437], [2.556, 4.864, 24.832], [1.261, 3.113, 24.456], [1.255, 4.946, 20.658], [3.656, 1.452, 21.26], [5.48, 1.313, 18.068], [7.808, 4.866, 24.818], [6.515, 3.113, 24.45], [6.473, 4.724, 20.951], [9.178, 4.864, 23.348], [2.531, 3.189, 20.716], [7.554, 3.082, 20.781], [6.561, 9.917, 20.731], [0.115, 1.364, 24.876], [8.34, 4.842, 15.967], [3.498, 8.35, 21.358], [5.369, 1.363, 24.881], [9.241, 1.698, 21.179], [0.606, 8.187, 17.506], [1.261, 10.113, 24.456], [0.114, 4.865, 24.878], [2.515, 6.617, 22.874], [9.048, 4.78, 21.187], [7.554, 3.436, 17.086], [3.567, 6.667, 19.266], [10.207, 4.737, 19.341], [10.291, 10.113, 23.065], [8.598, 8.455, 21.005], [10.089, 0.265, 19.399], [5.039, 10.114, 23.068], [6.515, 6.612, 24.449], [2.556, 1.367, 24.833], [5.368, 8.362, 24.881], [2.833, 10.161, 20.681], [9.178, 1.364, 23.348], [0.521, 2.712, 19.7], [2.513, 3.118, 22.873], [7.766, 6.618, 22.863], [7.835, 6.508, 20.744], [3.724, 4.863, 21.289], [2.556, 8.366, 24.83], [3.928, 8.363, 23.359], [6.186, 7.039, 19.92], [4.985, 5.363, 19.68], [5.368, 4.863, 24.881], [7.807, 8.365, 24.818], [8.39, 3.56, 19.022], [9.8, 8.732, 19.12], [5.484, 9.882, 17.772], [0.114, 8.362, 24.878], [5.039, 3.114, 23.068], [5.008, 8.146, 16.354], [6.515, 10.112, 24.45], [9.179, 8.364, 23.348], [4.336, 5.964, 15.23], [4.742, 9.838, 19.769], [1.107, 8.486, 20.175], [5.04, 6.613, 23.067], [3.926, 4.863, 23.36], [2.513, 10.12, 22.874], [6.625, 1.334, 20.783], [3.322, 8.08, 14.365], [1.02, 0.538, 16.796], [10.496, 1.383, 20.327], [2.156, 6.807, 12.288], [8.527, 1.565, 16.93], [3.467, 10.145, 16.956], [7.148, 9.588, 18.951], [0.636, 6.219, 15.872], [2.746, 7.188, 16.677], [2.361, 0.676, 18.899], [9.073, 9.562, 17.334], [3.897, 7.434, 15.679], [1.166, 1.012, 21.221], [2.45, 0.705, 17.369], [1.58, 1.188, 14.232], [5.961, 4.365, 18.161], [5.987, 2.994, 16.011], [8.381, 0.081, 16.452], [5.093, 5.476, 13.864], [4.768, 6.63, 12.853], [1.256, 5.958, 18.328], [6.917, 10.208, 16.251], [0.17, 1.322, 15.332], [1.229, 6.882, 17.127], [2.873, 2.091, 16.83], [10.085, 4.6, 15.822], [9.22, 0.153, 15.099]]}, "structure_after_r2SCAN": {"cell_angstrom": [10.5, 10.5, 30.0], "elements": "O O O O O O Si O Si Si Si O O O O O Si Si Si O O O O O O Si Si Si O O O Si O O O O Si O O O O Si O O O O Si Si O O Si Si O O Si O O O O O Si Si Si Si O O O Si O O O Si O O Hf O O Hf O Hf O O O Hf O Hf O O O O Hf O Hf Hf Hf Hf O O O O O O Hf O O O Hf O Hf O O O O Hf O O Hf Hf O O O Hf O O Hf O Hf O O O Hf Hf O O O Hf Hf O O O O Hf O O O O P O O O O O O O O P O P O O O P P O O O Ti P O Ti O", "tags": "101110011011010001010010011000100001011110010000100011110011111001010101211122122221221112212111211211222111121122221212211221122111221221112221111111111111111111111111111", "positions_angstrom": [[7.686, 2.353, 9.993], [5.072, 6.774, 6.416], [5.945, 4.227, 9.395], [7.79, 4.344, 11.462], [0.239, 8.452, 11.906], [7.881, 7.636, 6.079], [1.552, 8.604, 6.422], [6.935, 8.418, 10.932], [4.642, 5.215, 9.508], [4.148, 9.952, 6.254], [7.39, 9.953, 11.0], [5.28, 6.616, 9.998], [2.979, 3.093, 6.324], [4.128, 4.392, 13.378], [3.766, 5.393, 8.146], [9.77, 1.144, 8.511], [4.413, 2.364, 6.555], [4.437, 10.369, 11.588], [8.202, 1.289, 8.915], [3.684, 4.639, 10.689], [1.189, 4.68, 7.905], [5.832, 3.13, 6.247], [1.001, 0.56, 11.897], [2.469, 7.542, 7.286], [9.342, 5.638, 5.358], [0.711, 6.972, 11.464], [2.194, 1.285, 12.75], [9.357, 4.074, 5.805], [6.7, 7.83, 8.271], [0.802, 9.751, 7.285], [0.977, 6.672, 9.876], [0.252, 5.694, 8.766], [4.373, 0.968, 5.707], [9.897, 6.681, 7.766], [2.63, 5.498, 5.823], [8.035, 6.41, 10.004], [3.447, 0.871, 8.708], [10.28, 3.265, 14.74], [0.402, 9.809, 9.801], [5.463, 2.966, 11.591], [9.976, 5.975, 11.9], [7.42, 2.819, 6.527], [1.883, 1.278, 8.525], [6.508, 5.312, 13.885], [0.444, 3.66, 5.717], [4.423, 2.023, 8.143], [1.805, 4.212, 6.448], [0.62, 0.262, 8.524], [6.05, 0.107, 11.691], [3.784, 10.035, 7.847], [9.432, 7.019, 6.226], [6.34, 7.835, 6.693], [3.619, 0.501, 12.827], [9.834, 4.69, 9.665], [6.73, 7.309, 9.79], [3.85, 0.544, 10.234], [8.34, 2.939, 5.119], [7.462, 1.465, 7.46], [3.923, 8.814, 11.642], [2.677, 2.697, 12.076], [3.99, 3.622, 11.92], [8.9, 5.331, 10.831], [3.47, 7.673, 12.67], [3.541, 6.37, 6.871], [8.438, 3.956, 7.203], [7.596, 10.394, 9.458], [2.795, 9.296, 5.549], [6.702, 3.459, 10.631], [5.598, 9.187, 6.129], [8.875, 10.256, 11.646], [0.24, 7.899, 5.682], [10.467, 9.937, 11.354], [7.717, 3.472, 22.728], [9.235, 6.948, 19.089], [2.245, 7.138, 20.531], [10.408, 4.242, 17.261], [7.716, 10.473, 22.729], [3.878, 1.718, 23.225], [3.566, 3.932, 18.978], [1.213, 6.967, 24.32], [7.761, 1.72, 24.686], [10.245, 6.969, 22.927], [10.244, 3.469, 22.929], [4.547, 3.15, 17.324], [2.508, 5.218, 24.697], [1.213, 3.467, 24.321], [1.206, 5.273, 20.51], [3.622, 1.802, 21.122], [5.418, 1.572, 17.903], [7.76, 5.219, 24.684], [6.468, 3.466, 24.315], [6.427, 5.079, 20.839], [9.13, 5.218, 23.213], [2.474, 3.532, 20.589], [7.531, 3.457, 20.644], [6.576, 10.309, 20.633], [0.067, 1.718, 24.741], [8.316, 5.076, 15.885], [3.452, 8.689, 21.219], [5.321, 1.717, 24.746], [9.211, 2.055, 21.042], [0.597, 8.465, 17.328], [1.214, 10.466, 24.321], [0.066, 5.219, 24.743], [2.467, 6.971, 22.739], [9.013, 5.125, 21.036], [7.472, 3.682, 16.96], [3.529, 6.97, 19.128], [10.178, 5.054, 19.179], [10.243, 10.467, 22.93], [8.532, 8.794, 20.864], [10.036, 0.577, 19.28], [4.991, 10.467, 22.934], [6.467, 6.966, 24.314], [2.508, 1.721, 24.698], [5.32, 8.716, 24.746], [2.824, 10.51, 20.559], [9.131, 1.718, 23.213], [0.49, 3.023, 19.55], [2.466, 3.472, 22.738], [7.718, 6.971, 22.728], [7.792, 6.846, 20.584], [3.676, 5.206, 21.144], [2.508, 8.72, 24.695], [3.88, 8.717, 23.224], [6.191, 7.313, 19.635], [4.954, 5.666, 19.533], [5.32, 5.217, 24.746], [7.76, 8.719, 24.683], [8.373, 3.902, 18.867], [9.789, 9.032, 18.979], [5.462, 10.131, 17.693], [0.066, 8.716, 24.743], [4.991, 3.467, 22.934], [5.003, 8.32, 16.262], [6.468, 10.466, 24.315], [9.131, 8.717, 23.213], [4.356, 6.105, 15.161], [4.751, 10.166, 19.682], [1.055, 8.768, 20.026], [4.992, 6.966, 22.932], [3.878, 5.217, 23.225], [2.466, 10.474, 22.739], [6.591, 1.721, 20.623], [3.358, 8.209, 14.25], [0.964, 0.75, 16.712], [10.458, 1.705, 20.19], [2.146, 6.847, 12.251], [8.481, 1.819, 16.797], [3.414, 10.347, 16.862], [7.133, 9.952, 18.84], [0.582, 6.48, 15.705], [2.718, 7.372, 16.524], [2.329, 0.946, 18.775], [9.03, 9.819, 17.189], [3.912, 7.592, 15.584], [1.126, 1.338, 21.087], [2.407, 0.926, 17.244], [1.553, 1.358, 14.199], [5.919, 4.585, 18.071], [5.882, 3.31, 15.881], [8.327, 0.336, 16.321], [5.092, 5.56, 13.808], [4.746, 6.675, 12.762], [1.206, 6.23, 18.162], [6.868, 10.46, 16.117], [0.11, 1.58, 15.265], [1.179, 7.141, 16.957], [2.823, 2.299, 16.672], [10.059, 4.831, 15.689], [9.167, 0.423, 14.966]]}, "notes_on_the_results": {"note": "This is one small cell. Its step scatters from cell to cell by 0.6 to 1.2 V, depending on the layer, so only the mean of many is a prediction. A state's shares are as the DFT code divides it among the atoms, and another division would give other shares. In 32 of the 112 cells in the mean, cutting 3 bonds or fewer would part the two films. The other 80 have a mean shift of −0.44 ± 0.11 V."}, "run_times": ["melt and quench of 2 cells with the learned potential PET-MAD, 64 runs (171 atoms): 2,286 to 6,537 s each on 4 vCPUs (AMD EPYC, Intel Xeon).", "r²SCAN relaxation, 127 runs (171 atoms): 95 to 1,172 s each on 16 vCPUs (AMD EPYC, Intel Xeon).", "HSE06 single point, 3 runs (171 atoms): 509 to 821 s each on 16 vCPUs (AMD EPYC, Intel Xeon)."]}